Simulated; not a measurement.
{"formula": "RbNaAg2Br4", "space_group": "I222", "property": "electric field gradients and quadrupole couplings", "method": {"name": "r²SCAN+rVV10", "program": "dft", "known_error": "In our tests on 74 crystals, 83 quadrupole couplings of various elements lay typically 10% from the measured ones, and within 25% four times in five, though small ones can be far off."}, "notes": ["The gradients are for atoms at rest. Vzz is the tensor's principal value of largest size. A coupling is the size of eQVzz/h, for the isotope's tabulated quadrupole moment Q (Stone, IAEA, INDC(NDS)-0833, 2021).", "The remaining notes are on the crystal's structure and ground state.", "r²SCAN+rVV10 puts Cu's and Ag's filled d levels too high, so such a compound's gap is typically 1 to 2 eV too narrow, and can close."], "caution": "Some of these results are doubtful; see the notes after them.", "structure": {"cell": {"a": 7.434, "b": 7.842, "c": 8.31}, "sites": [["Rb", "2a", 0, 0, 0], ["Na", "2c", 0, 0, 0.5], ["Ag", "4j", 0, 0.5, 0.1752], ["Br", "8k", 0.2338, 0.2036, 0.3156]], "relaxed_in": "r²SCAN+rVV10", "starting_structure": "a calculated one from the Alexandria database"}, "values": {"sites": {"Rb": {"Vzz_1e21_V_per_m2": -0.43, "asymmetry": 0.01, "isotope": "87Rb", "quadrupole_coupling_size_MHz": 1.38, "highest_NQR_line_MHz": 0.692}, "Na": {"Vzz_1e21_V_per_m2": 0.25, "asymmetry": 0.88, "isotope": "23Na", "quadrupole_coupling_size_MHz": 0.618, "highest_NQR_line_MHz": 0.347}, "Ag": {"Vzz_1e21_V_per_m2": -14.1, "asymmetry": 0.41}, "Br": {"Vzz_1e21_V_per_m2": 21.9, "asymmetry": 0.16, "Vzz_axis": "towards a neighbouring Ag", "isotope": "79Br", "quadrupole_coupling_size_MHz": 164, "highest_NQR_line_MHz": 82.1}}}, "ground_state": {"method": "r²SCAN+rVV10", "program": "dft", "energy_above_hull_meV_per_atom": 57, "magnetic_order": "none"}, "notes_on_the_results": {"notes": ["By Löwdin's projections, Br's p orbital along the axis of Vzz holds 1.77 electrons, and the two across it 1.93 each on average. These counts move charge from anions to cations, so they compare only between sites with like neighbours, and to about 0.03 electron. In our tests an imbalance of under 0.2 electron followed the gradient poorly.", "Where the asymmetry is near 1, Vzz's sign and axis say little."]}, "run_times": {"this_property": ["r²SCAN+rVV10 single point with electric field gradients (8 atoms, 192 k-points): 28 s on 4 vCPUs (Intel Xeon).", "r²SCAN+rVV10 single point (8 atoms, 192 k-points): 35 s on 4 vCPUs (Intel Xeon).", "Together these used 4.2 vCPU-minutes."]}}